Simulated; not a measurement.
{"formula": "Sr2CrN3", "space_group": "P-1", "property": "band gap", "method": {"name": "HSE06, without phonons or spin–orbit coupling, but for the values that name the coupling", "program": "dft", "known_error": "In our tests on eight compounds of Cr, Fe, Co or Ni without moments, HSE06's gap was always wider than the measured one, by 0.5 to 2.3 eV, about as much as it lay above plain r²SCAN's."}, "notes": ["HSE06's band edges were sought on its k-mesh, at points where the ground state's bands lie at or near their edges, and where its own levels pointed to a narrower gap. So a place that symmetry doesn't fix is usually taken from those bands, and is only rough.", "Coordinates of k are in the reciprocal axes of the conventional cell."], "values": {"band_gap_eV": 1.95, "gap_type": "indirect", "valence_top_at": "near k = (0.17, 0.4, −0.06)", "conduction_bottom_at": "near k = (0.05, −0.19, 0.15)", "least_direct_gap_eV": 2.01, "least_direct_gap_at": "near k = (0, 0.28, −0.15)", "band_gap_with_spin_orbit_eV": 1.95}, "structure": {"cell": {"a": 5.717, "b": 5.952, "c": 6.644, "alpha": 72.94, "beta": 67.99, "gamma": 64.38}, "sites": [["Sr", "2i", 0.084, 0.1851, 0.1699], ["Sr", "2i", 0.3417, 0.557, 0.3031], ["Cr", "2i", 0.3617, 0.0575, 0.6819], ["N", "2i", 0.1327, 0.3541, 0.7372], ["N", "2i", 0.3089, 0.9162, 0.4923], ["N", "2i", 0.4004, 0.8377, 0.909]], "relaxed_in": "r²SCAN", "starting_structure": "a measured one from the Crystallography Open Database"}, "ground_state": {"method": "r²SCAN", "program": "dft", "energy_above_hull_meV_per_atom": 0, "band_gap_eV": 0.93, "magnetic_order": "none"}, "notes_on_the_results": {"notes": ["At their nearest, the two edges' k-points lie 0.27 Å⁻¹ apart.", "Spin–orbit coupling doesn't change the gap in r²SCAN on this structure, and so is taken not to change HSE06's."]}, "run_times": {"this_property": ["HSE06 single point with band energies (12 atoms, 100 k-points, bands at 6 k-points): 2.9 min on 16 vCPUs (AMD EPYC).", "r²SCAN+SOC single point with band energies (12 atoms, 80 k-points, with a search for the band edges): 2.8 min on 16 vCPUs (AMD EPYC).", "Together these used 90 vCPU-minutes.", "Of these, the runs added for a study of the band edges with spin–orbit coupling used 44 vCPU-minutes."]}}